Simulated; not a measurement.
{"subject": "MgZnO₂ with W on 12.5% of the Mg sites (2.6×10²¹ cm⁻³)", "series": ["Dopants on 12.5% of the Mg sites of MgZnO₂ (2.6×10²¹ cm⁻³)", "W on Mg in MgZnO₂"], "host": {"name": "MgZnO₂", "space_group": "Pmc2_1", "conventional_vectors_ang": {"a": [-3.265, 0.0, 0.0], "b": [0.0, 5.614, 0.0], "c": [0.0, 0.0, -5.153]}, "about": "Its lattice was relaxed beforehand in our DFT code, with r²SCAN. It's an ordered model of an alloy whose real crystals are usually disordered.", "conduction_edge_at": "Γ", "valence_edge_at": "Γ"}, "cell": {"about": "One neutral dopant in a periodic cell with the undoped lattice, so the dopants form an ordered array, all of them substitutional, with no pairs, clusters or compensating defects. It doesn't show whether so much can be dissolved, or how much of it would be active in a real sample. In particular, one neutral dopant can't form a negative DX centre by taking another's electron.", "formula": "Mg7Zn8O16W", "nearest_dopants_apart_ang": 7.6, "vectors_ang": [[0.0, -5.614, 5.153], [0.0, 5.614, 5.153], [-6.529, 0.0, -5.153]]}, "structure": {"method": "r²SCAN in VASP 6.6.1 (our patched build), on a k-mesh of 4×4×4, shifted off Γ, with our own optimiser. PBEsol first relaxed 7 starts with no symmetry in a cell of 64 atoms: the dopant on its site, with its neighbours moved out or in, with a bond broken in either of two ways, and shaken. r²SCAN then relaxed the lowest few there, each with the symmetry that it nearly had, and the best once more with no symmetry and a bond stretched. That search was repeated in a cell of 32 atoms, where free electrons cost more, and its best form, if new, was tried too. The lowest, and up to five others that might be lower at this concentration, were then relaxed in this cell. A form with less symmetry is taken only if it's lower by about 0.03 eV. In r²SCAN, a dopant whose valence differs from the replaced atom's began with a moment, and unless one is given lost it, or was lower without it. A hybrid's own relaxation, which wasn't run, might trap a carrier that this leaves free.", "known_error": "The search can miss a lower form for a dopant with two or more spare electrons. ", "site": "Mg site, beside 4 O", "point_group": "m", "keeps_the_site's_symmetry": true, "dopant's_move_ang": 0.32, "bonds_ang": ["O 1.906", "O 1.906", "O 1.937", "O 2.261"], "moment_bohr_magnetons": 2.0, "the_replaced_atom's_bonds_ang": ["O 1.957", "O 1.957", "O 1.967", "O 1.973"], "atoms_near_the_dopant_ang": ["W 0.000 0.000 0.000", "O 1.693 -0.062 0.874", "O -1.693 -0.062 0.874", "O 0.000 -0.346 -1.906", "O 0.000 -2.219 0.434", "Zn 1.317 2.417 -0.102", "Zn -1.317 2.417 -0.102", "Zn 1.682 0.719 -2.554", "Zn -1.682 0.719 -2.554", "Mg 0.000 -2.107 2.423", "Zn 1.680 0.562 2.758", "Zn -1.680 0.562 2.758", "O 0.000 -0.329 3.282", "Mg 0.000 -2.282 -2.468", "Mg -3.383 -0.504 0.031", "Mg 3.383 -0.505 0.031", "Zn 1.734 -3.116 0.040", "Zn -1.734 -3.116 0.040", "O 3.173 -0.381 -1.906", "O -3.173 -0.381 -1.906", "O 0.000 3.658 0.780", "O 1.627 2.611 -2.137", "O -1.627 2.611 -2.137"], "notes": ["Here the host is distorted throughout the cell, which changes its bands too."]}, "lattice_strain": {"method": "r²SCAN in VASP 6.6.1 (our patched build): the doped cell's stress, less the undoped cell's and corrected for the plane waves' cutoff and the forces left on its atoms, over the host's stiffness. This is the strain that would free the cell, to first order, averaged over the dopant's orientations. It includes the free carriers' own effect. The bands below are at the undoped lattice, and the gap's further change is the undoped host's under this strain, in r²SCAN.", "known_error": "Against measured lattices, for 17 dopants in Si, Ge, diamond, GaAs, GaSb and two oxides, the median error in the strain over the dopants' density was 0.25 Å³, or 9%, with every sign right, which passed our check. In those oxides, Nb's in SrTiO₃ was 1% too large, and Sn's in In₂O₃ 37% too small. It has no layered host.", "mean_linear_strain_percent": 0.655, "by_axis_percent": {"along a": -0.685, "along b": 1.313, "along c": 1.338}, "linear_strain_over_the_dopants'_density_ang3": 2.48, "gap's_further_change_eV": -0.1}, "bands": {"method": "Each method is a self-consistent run in VASP 6.6.1 (our patched build) on the structure above, with a Gaussian smearing of 0.08 eV and no spin–orbit coupling. Our own script unfolds its orbitals by projecting them on the host's Bloch states. A doped cell's band edge is where most of the weight of the host's edge state has gone, so the dopant's own states may lie in the gap beyond it. Where the dopant splits degenerate states, an edge or valley is the mean of those that fold onto one k-point of the cell. Changes are from the same cell with no dopant, and an edge's own shift is against the mean potential at the cores of the host's atoms beyond the dopant's neighbours. A share on an atom is that of the weight within all the atoms' spheres. Carriers count as free where over half of their orbital (or 35%, if that gives a whole number of them) lies on the host's few states nearest the edge, or nearly all on its nearest dozen, and the edge itself holds some. Two filled orbitals that share one such state evenly count as one. The plane waves reach 430 eV, with the PAW files Mg_GW, O_GW, W_sv and Zn_GW. Levels are from the doped cell's valence edge, and their ranges are over the k-points that were run. The dopant's own are the states with over a quarter of their weight on it, within the energies that were looked at. For these levels, an edge that isn't well defined is taken as the undoped cell's, aligned by the potential at the cores, or, in a cell with no free carriers or partly filled band, as its lowest empty level, if that is higher.", "known_error": "Which of a dopant's carriers are bound, and its own levels, weren't checked against measurements, and one dopant in a cell can't be a mixture of charge states. Mo on 6.25% of In₂O₃'s In sites has no free electrons here in HSE06, though measured Mo-doped films have 2 to 5×10²⁰ cm⁻³. In our tests on F in ZnO and Al in Si, a cutoff of 620 eV with finer grids moved the meta-GGAs' change of gap, Fermi level and mass by at most 1%. For Al in 54 atoms of Si, a finer k-mesh moved HSE06's by 3%, 1% and under 1%. The array's shape matters. For 147 dopants in two shapes of cell, scaled to one concentration, r²SCAN's change of gap differed by a median of 0.012 eV (28% of it), and for one in ten by over 0.04 eV, or more than its own size. ", "HSE06, a screened hybrid": {"k_mesh": "3×3×3, through Γ", "spin": "It was started with a moment, and the array's moments are all parallel. An edge's level is the two spins' mean.", "outcome": "It gives no free carriers.", "moment_bohr_magnetons": {"cell": 2.0, "in_the_dopant's_sphere": 1.38, "in_its_neighbours'": 0.2}, "undoped_gap_eV": 3.845, "conduction_edge": {"note": "It isn't well defined, since the dopant spreads its weight over levels that lie well apart.", "split_in_the_minority_spin_between": [{"shift_eV": -1.643, "weight_percent": 47}, {"shift_eV": 1.044, "weight_percent": 44}]}, "valence_edge": {"shift_eV": -0.052, "weight_kept_percent": 53, "on_the_dopant_percent": 0.2, "split_in_the_minority_spin_between": [{"shift_eV": -0.518, "weight_percent": 10}, {"shift_eV": -0.353, "weight_percent": 16}, {"shift_eV": 0.072, "weight_percent": 43}], "minority_spin_over_majority_eV": 0.033}, "gap_between_the_cell's_filled_and_empty_bands_at_the_k_points_run_eV": 1.924, "impurity_bands_in_the_gap": [{"spin": "majority", "mean_eV": 2.22, "range_eV": [1.85, 2.32], "filled_percent": 100, "on_the_dopant_percent": 28, "on_its_neighbours_percent": 18, "can_hold_electrons": 1}, {"spin": "majority", "mean_eV": 2.67, "range_eV": [2.54, 2.85], "filled_percent": 100, "on_the_dopant_percent": 69, "on_its_neighbours_percent": 20, "can_hold_electrons": 2}, {"spin": "minority", "mean_eV": 2.7, "range_eV": [2.25, 2.82], "filled_percent": 100, "on_the_dopant_percent": 23, "on_its_neighbours_percent": 16, "can_hold_electrons": 1}], "dopant's_own_levels": [{"shell": "d", "lies": "in the gap", "spin": "majority", "mean_eV": 2.6, "range_eV": [2.08, 2.84], "filled_percent": 100, "on_the_dopant_percent": 64}, {"shell": "d", "lies": "in the conduction band", "spin": "majority", "mean_eV": 6.11, "range_eV": [5.63, 6.97], "filled_percent": 0, "on_the_dopant_percent": 49}, {"shell": "d", "lies": "in the conduction band", "spin": "minority", "mean_eV": 6.18, "range_eV": [4.96, 7.1], "filled_percent": 0, "on_the_dopant_percent": 54}, {"shell": "d", "lies": "in the conduction band", "spin": "minority", "mean_eV": 7.76, "range_eV": [7.4, 8.45], "filled_percent": 0, "on_the_dopant_percent": 28}], "energies_looked_at_eV": [-1.2, 8.3]}, "r²SCAN, a meta-GGA": {"k_mesh": "6×6×6, shifted off Γ", "spin": "It was started with a moment, and the array's moments are all parallel. An edge's level is the two spins' mean.", "outcome": "It gives no free carriers.", "moment_bohr_magnetons": {"cell": 2.0, "in_the_dopant's_sphere": 1.32, "in_its_neighbours'": 0.24}, "undoped_gap_eV": 2.657, "conduction_edge": {"note": "It isn't well defined, since the dopant spreads its weight over levels that lie well apart.", "split_in_the_majority_spin_between": [{"shift_eV": -1.336, "weight_percent": 46}, {"shift_eV": 0.972, "weight_percent": 43}]}, "valence_edge": {"shift_eV": -0.072, "weight_kept_percent": 59, "on_the_dopant_percent": 0.3, "split_in_the_minority_spin_between": [{"shift_eV": -0.492, "weight_percent": 9}, {"shift_eV": -0.36, "weight_percent": 14}, {"shift_eV": 0.031, "weight_percent": 45}], "minority_spin_over_majority_eV": 0.022}, "gap_between_the_cell's_filled_and_empty_bands_at_the_k_points_run_eV": 1.107, "impurity_bands_in_the_gap": [{"spin": "majority", "mean_eV": 1.81, "range_eV": [1.39, 1.97], "filled_percent": 100, "on_the_dopant_percent": 23, "on_its_neighbours_percent": 18, "can_hold_electrons": 1}, {"spin": "minority", "mean_eV": 2.16, "range_eV": [1.69, 2.32], "filled_percent": 100, "on_the_dopant_percent": 21, "on_its_neighbours_percent": 16, "can_hold_electrons": 1}, {"spin": "majority", "mean_eV": 2.43, "range_eV": [2.32, 2.59], "filled_percent": 100, "on_the_dopant_percent": 68, "on_its_neighbours_percent": 20, "can_hold_electrons": 2}], "dopant's_own_levels": [{"shell": "d", "lies": "in the gap", "spin": "majority", "mean_eV": 2.43, "range_eV": [2.32, 2.59], "filled_percent": 100, "on_the_dopant_percent": 68}, {"shell": "d", "lies": "in the conduction band", "spin": "majority", "mean_eV": 4.88, "range_eV": [4.38, 6.4], "filled_percent": 0, "on_the_dopant_percent": 52}, {"shell": "d", "lies": "in the conduction band", "spin": "minority", "mean_eV": 5.0, "range_eV": [3.78, 7.34], "filled_percent": 0, "on_the_dopant_percent": 53}], "energies_looked_at_eV": [-1.2, 7.2]}, "TASK, a meta-GGA made for band gaps": {"k_mesh": "6×6×6, shifted off Γ", "spin": "It was started with a moment, and the array's moments are all parallel. An edge's level is the two spins' mean.", "outcome": "It gives no free carriers.", "moment_bohr_magnetons": {"cell": 2.0, "in_the_dopant's_sphere": 1.48, "in_its_neighbours'": 0.14}, "undoped_gap_eV": 3.776, "conduction_edge": {"note": "It isn't well defined, since the dopant spreads its weight over levels that lie well apart.", "split_in_the_minority_spin_between": [{"shift_eV": -1.715, "weight_percent": 40}, {"shift_eV": 0.895, "weight_percent": 49}]}, "valence_edge": {"shift_eV": -0.06, "weight_kept_percent": 58, "on_the_dopant_percent": 0.2, "split_in_the_minority_spin_between": [{"shift_eV": -0.495, "weight_percent": 10}, {"shift_eV": -0.37, "weight_percent": 12}, {"shift_eV": 0.034, "weight_percent": 45}], "minority_spin_over_majority_eV": 0.018}, "gap_between_the_cell's_filled_and_empty_bands_at_the_k_points_run_eV": 1.684, "impurity_bands_in_the_gap": [{"spin": "majority", "mean_eV": 1.88, "range_eV": [1.62, 2.0], "filled_percent": 100, "on_the_dopant_percent": 26, "on_its_neighbours_percent": 19, "can_hold_electrons": 1}, {"spin": "minority", "mean_eV": 2.45, "range_eV": [2.12, 2.58], "filled_percent": 100, "on_the_dopant_percent": 21, "on_its_neighbours_percent": 14, "can_hold_electrons": 1}, {"spin": "majority", "mean_eV": 2.54, "range_eV": [2.42, 2.7], "filled_percent": 100, "on_the_dopant_percent": 68, "on_its_neighbours_percent": 21, "can_hold_electrons": 2}], "dopant's_own_levels": [{"shell": "d", "lies": "in the gap", "spin": "majority", "mean_eV": 2.53, "range_eV": [2.42, 2.7], "filled_percent": 100, "on_the_dopant_percent": 69}, {"shell": "d", "lies": "in the conduction band", "spin": "majority", "mean_eV": 5.4, "range_eV": [4.81, 7.1], "filled_percent": 0, "on_the_dopant_percent": 54}, {"shell": "d", "lies": "in the conduction band", "spin": "minority", "mean_eV": 5.88, "range_eV": [4.38, 8.52], "filled_percent": 0, "on_the_dopant_percent": 55}], "energies_looked_at_eV": [-1.3, 7.9]}, "LAK, a meta-GGA made for gaps and bonding": {"k_mesh": "6×6×6, shifted off Γ", "spin": "It was started with a moment, and the array's moments are all parallel. An edge's level is the two spins' mean.", "outcome": "It gives no free carriers.", "moment_bohr_magnetons": {"cell": 2.0, "in_the_dopant's_sphere": 1.38, "in_its_neighbours'": 0.23}, "undoped_gap_eV": 2.852, "conduction_edge": {"note": "It isn't well defined, since the dopant spreads its weight over levels that lie well apart.", "split_in_the_majority_spin_between": [{"shift_eV": -1.502, "weight_percent": 43}, {"shift_eV": 0.933, "weight_percent": 46}]}, "valence_edge": {"shift_eV": -0.066, "weight_kept_percent": 58, "on_the_dopant_percent": 0.3, "split_in_the_minority_spin_between": [{"shift_eV": -0.485, "weight_percent": 10}, {"shift_eV": -0.349, "weight_percent": 15}, {"shift_eV": 0.043, "weight_percent": 44}], "minority_spin_over_majority_eV": 0.021}, "gap_between_the_cell's_filled_and_empty_bands_at_the_k_points_run_eV": 1.36, "impurity_bands_in_the_gap": [{"spin": "majority", "mean_eV": 1.8, "range_eV": [1.42, 1.95], "filled_percent": 100, "on_the_dopant_percent": 24, "on_its_neighbours_percent": 19, "can_hold_electrons": 1}, {"spin": "minority", "mean_eV": 2.23, "range_eV": [1.79, 2.38], "filled_percent": 100, "on_the_dopant_percent": 21, "on_its_neighbours_percent": 15, "can_hold_electrons": 1}, {"spin": "majority", "mean_eV": 2.32, "range_eV": [2.19, 2.49], "filled_percent": 100, "on_the_dopant_percent": 68, "on_its_neighbours_percent": 21, "can_hold_electrons": 2}], "dopant's_own_levels": [{"shell": "d", "lies": "in the gap", "spin": "majority", "mean_eV": 2.28, "range_eV": [1.72, 2.49], "filled_percent": 100, "on_the_dopant_percent": 65}, {"shell": "d", "lies": "in the conduction band", "spin": "majority", "mean_eV": 5.03, "range_eV": [4.54, 6.34], "filled_percent": 0, "on_the_dopant_percent": 53}, {"shell": "d", "lies": "in the conduction band", "spin": "minority", "mean_eV": 5.34, "range_eV": [4.05, 7.73], "filled_percent": 0, "on_the_dopant_percent": 53}], "energies_looked_at_eV": [-1.2, 7.4]}, "agreement": "The methods agree on the number of free carriers."}, "run_times": ["PBEsol relaxation of a doped cell in VASP, 14 runs (32 to 64 atoms): 131 to 2,152 s each on 8 vCPUs (AMD EPYC, Intel Xeon).", "r²SCAN relaxation of a doped cell in VASP, 12 runs (32 to 64 atoms): 942 to 4,608 s each on 32 vCPUs (AMD EPYC, Intel Xeon).", "r²SCAN stress of the doped cell in VASP (32 atoms): 1,976 s on 32 vCPUs (AMD EPYC).", "r²SCAN stress of the undoped cell in VASP (32 atoms): 444 s on 32 vCPUs (AMD EPYC).", "r²SCAN bands of the doped cell in VASP (32 atoms): 700 s on 32 vCPUs (Intel Xeon).", "r²SCAN bands of the undoped cell in VASP (32 atoms): 404 s on 32 vCPUs (AMD EPYC).", "TASK bands of the doped cell in VASP (32 atoms): 902 s on 32 vCPUs (Intel Xeon).", "TASK bands of the undoped cell in VASP (32 atoms): 360 s on 32 vCPUs (AMD EPYC).", "LAK bands of the doped cell in VASP (32 atoms): 891 s on 32 vCPUs (Intel Xeon).", "LAK bands of the undoped cell in VASP (32 atoms): 574 s on 32 vCPUs (Intel Xeon).", "HSE06 bands of the doped cell in VASP (32 atoms): 6,434 s on 32 vCPUs (AMD EPYC).", "HSE06 bands of the undoped cell in VASP (32 atoms): 1,768 s on 32 vCPUs (Intel Xeon)."]}